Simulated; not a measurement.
{"formula": "BiAtBr4", "space_group": "C2/c", "property": "orbital make-up of the electronic states", "method": {"name": "r²SCAN+rVV10, with Löwdin's projections of the states", "program": "our DFT code", "known_error": "In our tests on 61 crystals, our DFT code and VASP agreed within 0.05 eV on a centre and 1 point on a share nine times in ten, but another choice of orbitals often changes a share by 10 to 60% of itself, and typically moves a centre by 0.1 eV, or by 0.3 for an early metal's d and 0.7 for a metal's p."}, "notes": ["Our DFT code projects the states on free atoms' orbitals, made orthogonal by Löwdin's method, and our own script averages over energy, so counts and shares are approximate.", "A shell's centre is the mean energy of the middle 80% of its filled states, over all its element's atoms, and its marks are the means around their 10% and 90% points. Its count includes its share of the bonds, so a formally empty shell has one too.", "Energies are from the valence-band top, and states are counted down to −17 eV. A shell may have gaps between its marks, so its centre is a mean and needn't be a level. Weight in a distant band can pull a mark far out, and the centre too.", "The shares of the highest filled and the lowest empty state are means over any states that are degenerate with them. Those within 0.3 eV can differ, since a flatter band nearby can outweigh that state.", "The rest of the states lies in shells that aren't named, such as most elements' outer s, or in no orbital, as between the atoms.", "These states are calculated without spin–orbit coupling, which would split At 6p, Bi 6p and Br 4p, and could mix or swap the make-up of the band edges.", "The remaining notes are on the crystal's structure and ground state.", "Nearly all the compounds of At from which the hull is built are copies of like elements' compounds, so a missing competing phase is likelier than usual.", "Spin–orbit coupling, left out unless a result names it, is strong in At. In our r²SCAN tests it raised four astatides' formation energies by 0.2 eV per At atom, lowered KAtF₄'s by as much, and narrowed the astatides' gaps by up to 0.9 eV.", "The ground state's two gaps alone don't show whether spin–orbit coupling has inverted the bands.", "Without spin–orbit coupling, the gap in r²SCAN+rVV10 of a compound of Pb, Bi or Po can be far wider than the real one, as it is in PbTe and Bi₂Te₃.", "With spin–orbit coupling a gap in r²SCAN+rVV10 is usually too narrow, unless the bands are inverted, so it needn't be nearer the real one than the gap without."], "caution": "The crystal's structure or ground state is in some doubt; see the notes after the results.", "structure": {"cell": {"a": 6.575, "b": 20.607, "c": 6.996, "beta": 92.88}, "sites": [["Bi", "4e", 0, 0.0591, 0.25], ["At", "4e", 0, 0.6652, 0.25], ["Br", "8f", 0.1538, 0.1623, 0.0022], ["Br", "8f", 0.2565, 0.0344, 0.5939]], "relaxed_in": "r²SCAN+rVV10", "starting_structure": "a guess, made by putting other elements into another crystal's structure, with its cell estimated from like compounds, by learned potentials and a fit to DFT's volumes"}, "values": {"filled_shells": {"Bi 6s": {"electrons_per_atom": 2.0, "centre_eV": -10.18, "lower_mark_eV": -13.2, "upper_mark_eV": -4.0}, "Bi 6p": {"electrons_per_atom": 2.0, "centre_eV": null, "lower_mark_eV": null, "upper_mark_eV": -2.7}, "At 6p": {"electrons_per_atom": 4.8, "centre_eV": -1.56, "lower_mark_eV": -4.4, "upper_mark_eV": -0.3}, "Br 4p": {"electrons_per_atom": 5.3, "centre_eV": -2.31, "lower_mark_eV": -4.2, "upper_mark_eV": -1.0}}, "shares_within_0.3_eV_of_the_valence_band_top_percent": {"At 6p": 61, "Br 4p": 37, "Bi 6s": 1, "Bi 6p": 1, "the rest": 1}, "shares_within_0.3_eV_of_the_conduction_band_bottom_percent": {"At 6p": 38, "Br 4p": 34, "Bi 6p": 21, "the rest": 6}, "shares_of_the_highest_filled_state_percent": {"At 6p": 57, "Br 4p": 39, "Bi 6s": 2, "the rest": 1}, "shares_of_the_lowest_empty_state_percent": {"Bi 6p": 35, "At 6p": 30, "Br 4p": 28, "the rest": 7}}, "ground_state": {"method": "r²SCAN+rVV10", "program": "our DFT code", "energy_above_hull_meV_per_atom": 51, "magnetic_order": "none"}, "notes_on_the_results": {"notes": ["Part of Bi 6p lies far down, among the s bands, which pull its lower mark down to −13.1 eV, and can pull its centre too, which comes out at −4.61 eV, so neither is given as a value.", "The remaining notes are on the crystal's structure and ground state.", "The crystal's relaxation moved far from the starting structure."]}, "run_times": {"this_property": ["Our DFT code, r²SCAN+rVV10 single point with density of states (12 atoms, 4×4×4 k-mesh, 648-point k-mesh for the density of states): 1.8 min on 16 vCPUs (Intel Xeon)."]}}